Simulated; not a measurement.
{"formula": "Mn2Pd6B", "space_group": "P4/mmm", "property": "Bader charges", "method": {"name": "r²SCAN, with Bader's analysis of the density", "program": "our DFT code", "known_error": "In our tests on over 100 crystals, our DFT code's and VASP's mean charges of an element differed by 0.01 e in the median, and by about 0.3 e at most, in perchlorates, where our DFT code's match a calculation with all the electrons."}, "notes": ["Sites are numbered by element in the order of the structure's list, and are given only where an element's atoms differ by 0.05 e or more.", "A Bader charge is not an oxidation state: in a salt it's usually smaller, and in an alloy it also counts how the atoms share the space.", "Our own script averages the atoms' charges, and gives any maximum of the density on a bond between two like atoms of a non-metal or metalloid to those atoms.", "Electrons between the atoms, as in an electride, count as an atom's unless the density has a maximum there.", "The remaining notes are on the crystal's structure and ground state.", "r²SCAN can give a metal moments that are too large, or that the real one lacks, and can choose the wrong order."], "structure": {"cell": {"a": 4.127, "c": 7.638}, "sites": [["Mn", "2g", 0, 0, 0.2659], ["Pd", "2e", 0, 0.5, 0.5], ["Pd", "2f", 0, 0.5, 0], ["Pd", "2h", 0.5, 0.5, 0.2636], ["B", "1c", 0.5, 0.5, 0]], "relaxed_in": "r²SCAN", "starting_structure": "a calculated one, made by putting other elements into a structure from the Materials Project or the Crystallography Open Database and relaxing it with the learned potential PET-OMat"}, "values": {"mean_charges_e": {"Mn": 0.96, "Pd": -0.37, "B": 0.27}, "charges_of_unlike_sites_e": {"Pd1": -0.43, "Pd2": -0.34, "Pd3": -0.33}, "mean_basin_volumes_Å3": {"Mn": 11.8, "Pd": 16.8, "B": 5.7}}, "ground_state": {"method": "r²SCAN", "program": "our DFT code", "energy_above_hull_meV_per_atom": 66, "magnetic_order": "ferromagnetic"}, "notes_on_the_results": {"notes": ["The remaining notes are on the crystal's structure and ground state.", "The crystal lies 66 meV per atom above another structure of this formula, one from Alexandria in space group Fm-3m."]}, "run_times": {"this_property": ["Our DFT code, r²SCAN single point with Bader charges (9 atoms, 784 k-points, spin-polarised): 2.4 min on 4 vCPUs (Intel Xeon)."]}}